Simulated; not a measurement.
{"step": "Ru(CH3)Cp(CO)2* → Ru(CH3)Cp(CO)* + CO*", "covered_by": "NH*, 12 in the cell, or 7.5 a nm²", "abbreviations": {"Cp": "cyclopentadienyl, C5H5"}, "face": "Ru(0001)", "about": "Part of a network of reactions for the thermal atomic layer deposition of Ru on itself. The slab was cut from the crystal at rev-vdW-DF2's lattice (a = 2.711, c = 4.276 Å), and is 6.4 Å thick, with its lowest 50% of atoms held. In rev-vdW-DF2's tests of this slab with Cl, CO and an adatom, a finer k-mesh than the energies' moved an energy of adsorption by up to 0.01 eV (0.5%), a wider cell (where the site was the same) by 0.01 eV (0.6%), and more held layers by 0.07 eV (3.3%), where the percentages are of those energies' mean size.", "method": "Plane-wave PAW DFT in our DFT code. rev-vdW-DF2 made the structures and vibrations, from starts that learned potentials proposed, and r²SCAN+rVV10, optB88-vdW and RPBE are single points on those structures. optB88-vdW is close kin to rev-vdW-DF2, so their agreement shows little. RPBE has no dispersion, so it binds large fragments too weakly, to the slab and to each other. A star marks what is adsorbed. Energies are electronic, with no zero-point energy unless they say so. PET-MAD ran with D3 dispersion. The slab is Ru100, with its lowest 50 atoms held, in a cell of 1.59 nm² by 25 Å, with a dipole correction. Its k-mesh is 2×2 shifted for structures and 3×3 shifted for energies, which are extrapolated from a Gaussian smearing of 0.2 eV. Each energy had a search for lower electronic states. rev-vdW-DF2's also tested for a magnet, and the other methods have spin only where it found one. In a bond or a structure the slab's atoms are marked (s) and the layer's (l), and z is from the slab's highest atom under the layer alone. Atoms count as bonded within 1.22 times the sum of their covalent radii plus 0.1 Å, and hollows of different stacking aren't told apart. Wavenumbers are with the slab held still, so by the reduced mass the stretch of a bond to one of its atoms is too low, by up to about half where that atom is much the lighter. The layer is held still too, so the stretch of a heavy atom's bond to one of its light atoms can be several times too low. The layer's copies are spectators, and whatever the equation names is added to them. Every structure has that same count, which stay whole on the slab but are arranged anew, and its energy is taken against the layer alone, as its own search arranged it, which needn't be the lowest way. What is added can squeeze the spectators into the rest of a small cell, which can cost more than on a wide face at this coverage. Only a metal atom that is added, bare or in a complex, may bond to spectators, and not if one of its ligands is their like. Any other bond to one counts as another species, and so as another step. Whether such a layer would form, or last at a process's temperature, isn't tested here. Each reactant and product is at its lowest found, in a cell of its own with the whole layer. But Ru(CH3)Cp(CO)2* was sought by landing the free molecule, so a lower form may lie behind a barrier. A path may pass through such a form, and the values still count from the given one.", "the_layer_alone_in_rev-vdW-DF2": {"copies_by_their_bonds": {"N to 3 Ru": 12}}, "search": "The learned potential PET-MAD began 18 scans and 40 guesses with the bonds half made, tried tops in 64 further arrangements of the spectators, and refined the lowest. DFT tried 3 of its lowest paths, and a lower one may exist. Moves between sites, of the spectators too, are taken to be faster than the step.", "known_errors": ["Against 15 barriers of small molecules on Ru, Rh, Ir and NiAl, derived from measurements (three are those of functionals that match molecular beams, one of them RPBE), the mean absolute error was 0.41 eV (46% of the mean size) in rev-vdW-DF2, 0.50 (55%) in r²SCAN+rVV10, 0.35 (39%) in optB88-vdW and 0.16 (18%) in RPBE. On average rev-vdW-DF2 put the 7 from the gas 0.56 eV (77%) too low, the 5 splittings on the surface 0.29 eV (31%) too low and the 3 recombinations 0.28 eV (22%) too high. In rev-vdW-DF2, 29 differences between them of over 0.2 eV (0.87 on average) were 58% off, and 86% had the right sign. So rev-vdW-DF2 missed our pass mark (0.2 eV and 25%, with differences under 50% off and 85% right in sign). RPBE met it. Trends between faces are barely tested. No measured case had a halogen, a precursor or a large ligand, or was on Mo or a silicide.", "In all 26 whole reactions that were checked against tabulated enthalpies (of metal halides, carbonyls and RuO₄), all four methods put the way from the gaseous precursor to the film too far uphill, by a mean 1.6 to 1.9 eV a molecule (47% to 57% of the mean size). Their spread doesn't show this error, and how it's shared among the steps is unknown.", "That check is of clean faces. Among spectators only two values were checked, water's binding among O on Ru and CO's barrier to burning among O on Rh (with 0.44 of a layer, against the measured 0.5), and the mean absolute error was 0.18 eV (20% of the mean size) in rev-vdW-DF2, 0.33 (37%) in r²SCAN+rVV10, 0.18 (21%) in optB88-vdW and 0.27 (30%) in RPBE. These are too few for a pass.", "A lower arrangement may exist. A fragment that is no step's reactant has seldom had such a start.", "Of 161 random states and tops on covered faces, a search twice as long from another seed found one lower by over 0.1 eV for 29 (18%), by 1.12 eV at most, and only a higher one for 25. It found one for 1 of the 2 that had none.", "In 14 random cases with no spin in the narrower cells, VASP's r²SCAN+rVV10 gave the saddles' heights over their two ends within 0.008 eV of this program's on average (1.0% of their mean size), and 0.04 eV at worst."], "outcome": "The top is a saddle that was converged on DFT's forces, with a negative curvature along its mode. DFT relaxations from its two sides gave the structures before and after it. Those could stop at 0.05 eV/Å, so either may be a shelf and no true minimum.", "top_above_the_reactants_eV": {"covered": {"rev-vdW-DF2": 0.21, "r²SCAN+rVV10": 0.23, "optB88-vdW": 0.13, "RPBE": 0.13, "range": "0.10 eV, 57% of their mean size (0.10 eV without RPBE)"}, "clean": {"rev-vdW-DF2": 0.19, "r²SCAN+rVV10": 0.21, "optB88-vdW": 0.07, "RPBE": -0.02}}, "top_above_the_free_molecule_eV": {"covered": {"rev-vdW-DF2": -1.96, "r²SCAN+rVV10": -2.54, "optB88-vdW": -1.89, "RPBE": 0.81, "range": "3.35 eV, 186% of their mean size (0.65 eV without RPBE)", "signs": "differ, but only by RPBE's"}, "clean": {"rev-vdW-DF2": -2.64, "r²SCAN+rVV10": -3.13, "optB88-vdW": -2.58, "RPBE": -0.44}}, "rise_of_the_top_from_the_clean_face_eV": {"rev-vdW-DF2": 0.68, "r²SCAN+rVV10": 0.58, "optB88-vdW": 0.69, "RPBE": 1.25, "range": "0.67 eV, 84% of their mean size (0.11 eV without RPBE)", "signs": "agree"}, "entrance": "PET-MAD pressed the molecule through the layer onto the slab and lifted it off in several ways, and DFT relaxed only the highest point of the lowest one or two, with the height of its centre held and springs that keep its bonds from stretching far, which can raise it. A point whose layer then moved by over 0.8 Å is passed over, so the easiest way in may be lower. It lay 3.6 Å from the slab, and at -0.31 eV against the free molecule in rev-vdW-DF2. So no clear barrier over the gas was seen, but the potential may hide one further in.", "rates": {"about": "By transition-state theory, at kT/h over the highest in free energy of the top and the two sides, with no tunnelling, diffusion or count of equivalent paths. Where two fragments meet, a constant is per site, and is to be multiplied by both coverages. The adsorbate's atoms vibrate harmonically on a rigid slab, with imaginary modes and those under 50 cm⁻¹ raised to that, which understates the entropy of what is loosely bound. They leave out the layer's own vibrations and the entropy of its arrangements. The products apart have no energy here, so no rise to them is counted.", "°C": [200, 300, 400], "forward": {"rev-vdW-DF2_zero_point_change_to_the_top_eV": -0.01, "rev-vdW-DF2_prefactor_over_the_top_at_300_°C_per_s": "3.8e+12", "log10_rate_constant_per_s": {"rev-vdW-DF2": [10.4, 10.8, 11.1], "r²SCAN+rVV10": [10.2, 10.6, 10.9], "optB88-vdW": [11.2, 11.5, 11.7], "RPBE": [11.2, 11.5, 11.7], "range": [1.0, 0.9, 0.8], "range_without_RPBE": [1.0, 0.9, 0.8]}}, "from_the_gas": {"about": "Of an ideal gas that is trapped at every collision, and then either leaves or takes this step, on 15 sites a nm². It assumes a free way to where the path begins, which may be a ready hole in the layer, so the real chance may be orders of magnitude lower.", "collisions_per_site_and_s_at_10_Pa": [5200.0, 4800.0, 4400.0], "log10_chance_per_collision_if_the_way_in_is_free": {"rev-vdW-DF2": [0.0, 0.0, 0.0], "r²SCAN+rVV10": [0.0, 0.0, 0.0], "optB88-vdW": [0.0, 0.0, 0.0], "RPBE": [-15.4, -13.8, -12.7], "range": [15.4, 13.8, 12.7], "range_without_RPBE": [0.0, 0.0, 0.0]}}}, "in_rev-vdW-DF2": {"apart": {"Ru(CH3)Cp(CO)2*": "Ru to 3 Ru; C to 3 Ru (×2); O to 1 Ru (×2)"}, "along_the_path": {"before": {"eV_against_the_top_on_the_structures_mesh": -0.04, "parting_Ru1–C16_Å": 2.2, "bonded": "Ru to 2 Ru; C to 1 Ru; C to 2 Ru; O to 1 Ru"}, "top": {"eV_against_the_top_on_the_structures_mesh": 0.0, "parting_Ru1–C16_Å": 2.54, "bonded": "Ru to 2 Ru; C to 1 Ru; C to 2 Ru; O to 1 Ru"}, "after": {"eV_against_the_top_on_the_structures_mesh": -0.29, "parting_Ru1–C16_Å": 3.13, "bonded": "Ru to 2 Ru; C to 3 Ru; C to 2 Ru; O to 1 Ru"}}, "at_the_top": {"bonds_to_the_slab_Å": {"Ru1–Ru(s)": [2.7, 2.81], "C16–Ru(s)": [1.91], "C18–Ru(s)": [2.08, 2.46], "O19–Ru(s)": [2.22]}, "own_bonds_Å": {"Ru1–C2": 2.17, "Ru1–C6": 2.37, "Ru1–C8": 2.21, "C6–C8": 1.44, "Ru1–C10": 2.19, "C8–C10": 1.43, "Ru1–C12": 2.27, "C10–C12": 1.44, "Ru1–C14": 2.38, "C6–C14": 1.42, "C12–C14": 1.42, "Ru1–C16": 2.54, "C16–O17": 1.19, "Ru1–C18": 1.92, "C18–O19": 1.24}, "bader_charge_e": -0.85, "bader_charges_e": {"Ru1": 0.65, "C2": -0.16, "C6": -0.14, "C8": -0.1, "C10": -0.1, "C12": -0.09, "C14": -0.08, "C16": 0.68, "O17": -1.16, "C18": 0.53, "O19": -1.12}, "work_function_eV": {"the_layer_alone": 3.21, "with_it": 3.35}, "wavenumbers_cm-1": "148i 45 75 86 95 102 120 133 160 171 218 243 268 298 313 324 349 382 431 438 458 470 548 568 574 764 776 785 799 804 810 816 859 885 979 992 1030 1043 1103 1180 1232 1329 1341 1396 1397 1404 1412 1491 1732 2904 2995 3020 3049 3136 3145 3157 3160", "to_the_nearest_spectators_Å": ["H9–H(l) 2.04", "H15–H(l) 2.30", "H9–H(l) 2.39"], "structure_Å": "Ru1 0.00 0.00 2.38; C2 -0.38 1.97 3.21; H3 -1.28 1.92 3.84; H4 -0.55 2.73 2.43; H5 0.49 2.28 3.80; C6 -0.02 -2.31 2.89; H7 -0.01 -3.17 2.21; C8 1.12 -1.61 3.41; H9 2.15 -1.81 3.14; C10 0.67 -0.64 4.36; H11 1.29 0.01 4.97; C12 -0.77 -0.72 4.39; H13 -1.43 -0.09 4.98; C14 -1.18 -1.74 3.50; H15 -2.21 -2.00 3.27; C16 -2.39 0.53 1.71; O17 -3.04 0.70 2.70; C18 1.46 1.04 1.69; O19 2.29 1.89 2.02; Ru(s) -1.57 0.03 0.06; Ru(s) 1.10 0.01 -0.08; Ru(s) 2.47 2.32 -0.15; H(l) 3.93 -1.53 2.18; H(l) -2.84 -3.95 2.23; H(l) 2.51 -3.97 2.19"}}, "notes": ["In RPBE the reactant lies above the free molecule at this structure, so barriers and rates from that state mean little there."], "doubts": ["Some of these results are doubtful; see the notes after them."], "notes_on_the_results": {"doubts": ["On PET-MAD 16 of 112 starts of Ru(CH3)Cp(CO)2* on the clean face broke up, so it may split as it lands. Its state is only the lowest that stayed whole."]}, "run_times": ["a search for a fragment's layers with the learned potential PET-MAD (162 atoms): 2,599 s on 16 vCPUs (AMD EPYC).", "anneals by molecular dynamics, and relaxations with a learned potential, and not DFT (124 atoms): 93 s on one shared H100.", "relaxations with a learned potential, and not DFT (124 atoms): 1 s on one shared H100.", "rev-vdW-DF2 relaxation of a slab in our DFT code, 4 runs (124 atoms): 105 to 121 s each on 16 vCPUs (AMD EPYC).", "rev-vdW-DF2 single point on a slab in our DFT code, with a search for lower electronic states, 4 runs (124 to 143 atoms): 83 to 1,520 s each on 16 vCPUs (AMD EPYC).", "a search for a fragment's poses with the learned potential PET-MAD (119 atoms): 1,992 s on 16 vCPUs (Intel Xeon).", "a search for a step's saddles with the learned potential PET-MAD, 2 runs (119 to 143 atoms): 1,547 to 1,830 s each on 16 vCPUs (AMD EPYC, Intel Xeon).", "a search for a fragment's poses among spectators with the learned potential PET-MAD (143 atoms): 1,631 s on 16 vCPUs (AMD EPYC).", "rev-vdW-DF2 search for a saddle and its ends in our DFT code, with the learned potential PET-MAD choosing the steps (143 atoms): 3,781 s on 16 vCPUs (Intel Xeon).", "r²SCAN+rVV10 single point on a slab in our DFT code, with a search for lower electronic states, 2 runs (124 to 143 atoms): 439 to 786 s each on 16 vCPUs (AMD EPYC, Intel Xeon).", "optB88-vdW single point on a slab in our DFT code, with a search for lower electronic states, 2 runs (124 to 143 atoms): 146 to 150 s each on 16 vCPUs (AMD EPYC).", "RPBE single point on a slab in our DFT code, with a search for lower electronic states, 2 runs (124 to 143 atoms): 127 to 132 s each on 16 vCPUs (AMD EPYC).", "rev-vdW-DF2 force constants of an adsorbate by finite differences in our DFT code, 4 runs (143 atoms): 1,067 to 1,501 s each on 16 vCPUs (AMD EPYC)."]}